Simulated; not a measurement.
{"formula": "MgS", "space_group": "F-43m", "property": "lattice thermal conductivity", "of": {"temperature_K": 600}, "method": {"name": "the phonons' Boltzmann equation with three-phonon, four-phonon and isotope scattering, and wave-like tunnelling between branches, on forces from r²SCAN", "program": "The DFT code, phono3py 4.13 and FourPhonon 1.3, with our own scripts for the force constants", "known_error": "In our test of r²SCAN near 300 K on 44 crystals that are bonded in three dimensions, it lay typically 13% above single crystals' measured values and 50% above polycrystals', and one in ten was off by a factor of 2."}, "notes": ["The conductivity is a mean over directions, for the perfect lattice as it is at 0 K, whether or not that survives to this temperature.", "The force constants were fitted to the forces in 76 randomly displaced supercells, with Born charges found by perturbation theory with r²SCAN.", "The strongest bonds set the cubic forces' share, which says little of a loosely held atom.", "The carriers' medians are weighted by the heat that each mode carries, and that of the free path needn't be the product of the other two. These medians follow whichever modes still carry the heat, so more scattering can raise them.", "Branches are counted from the lowest at each wavevector.", "The phonons' mesh has 9,261 wavevectors, and a listed mode's share of the heat is that of all its equivalent wavevectors together. The modes nearest Γ also stand for the longer waves that the mesh misses, so their shares, and those of the lowest frequencies, depend on the mesh. The four-phonon rates are sampled at random, so the lifetime and share of a mode that is scattered mostly that way can be far off.", "Tunnelling between branches is in the conductivity, and is left out of the shares of the heat and of the medians. Tunnelling isn't calculated again for any figure in grains, with one isotope or without four-phonon scattering.", "The grains' walls are taken to scatter every phonon.", "Wavevectors q are in the reciprocal axes of the conventional cell.", "The remaining notes are on the crystal's structure and ground state.", "The gap in r²SCAN is typically 20 to 30% too narrow, by our tests."], "structure": {"cell": {"a": 5.663}, "sites": [["Mg", "4a", 0, 0, 0], ["S", "4c", 0.25, 0.25, 0.25]], "relaxed_in": "r²SCAN", "starting_structure": "a calculated one from the Open Quantum Materials Database"}, "values": {"conductivity_W_per_m_K": 19, "isotopically_pure_conductivity_W_per_m_K": 19, "conductivity_in_100_nm_grains_W_per_m_K": 12, "lattice_thermal_diffusivity_mm2_per_s": 11, "isochoric_heat_capacity_MJ_per_m3_K": 1.76, "heat_carriers": {"median_free_path_nm": 27, "median_speed_km_per_s": 3.7, "median_lifetime_ps": 6.6, "percent_of_heat_capacity_that_carries_half_the_heat": 5.2}, "frequency_below_which_heat_is_carried_cm-1": {"50%": 100, "90%": 182}, "percent_of_heat_by_frequency_cm-1": {"0 to 25": 5, "25 to 50": 17, "50 to 75": 14, "75 to 100": 13, "100 to 125": 18, "125 to 150": 14, "150 to 175": 7, "175 to 200": 3, "200 to 225": 2, "225 to 250": 2, "over 250": 4}, "percent_of_heat_by_branch": {"1": 27, "2": 38, "3": 33, "4": 0, "5": 0, "6": 3}, "modes_that_carry_the_most_heat": [{"branch": 3, "at": "q = (1/21, 1/21, 1/21)", "equivalent_wavevectors": 8, "frequency_cm-1": 35, "speed_km_per_s": 7.2, "lifetime_ps": 120, "percent_of_heat": 4.7}, {"branch": 3, "at": "q = (2/21, 0, 0)", "equivalent_wavevectors": 6, "frequency_cm-1": 34, "speed_km_per_s": 6.1, "lifetime_ps": 130, "percent_of_heat": 2.6}, {"branch": 3, "at": "q = (2/21, 2/21, 0)", "equivalent_wavevectors": 12, "frequency_cm-1": 52, "speed_km_per_s": 6.5, "lifetime_ps": 58, "percent_of_heat": 2.2}, {"branch": 3, "at": "q = (1/7, 1/21, 1/21)", "equivalent_wavevectors": 24, "frequency_cm-1": 61, "speed_km_per_s": 6.7, "lifetime_ps": 29, "percent_of_heat": 2.2}, {"branch": 2, "at": "q = (1/7, 1/21, 1/21)", "equivalent_wavevectors": 24, "frequency_cm-1": 32, "speed_km_per_s": 3.5, "lifetime_ps": 78, "percent_of_heat": 1.6}, {"branch": 2, "at": "q = (2/21, 0, 0)", "equivalent_wavevectors": 6, "frequency_cm-1": 20, "speed_km_per_s": 3.6, "lifetime_ps": 200, "percent_of_heat": 1.4}, {"branch": 1, "at": "q = (2/21, 0, 0)", "equivalent_wavevectors": 6, "frequency_cm-1": 20, "speed_km_per_s": 3.6, "lifetime_ps": 200, "percent_of_heat": 1.4}, {"branch": 1, "at": "q = (1/7, 1/21, 1/21)", "equivalent_wavevectors": 24, "frequency_cm-1": 31, "speed_km_per_s": 3.6, "lifetime_ps": 50, "percent_of_heat": 1.1}], "heat_capacity_weighted_anharmonic_linewidth_percent_of_frequency": 2.0, "that_linewidth_without_four_phonon_scattering_percent": 0.8, "cubic_forces_at_classical_thermal_displacements_percent_of_harmonic": 30, "four_phonon_percent_of_heat_carrying_phonons_scattering": 22, "tunnelling_percent_of_conductivity": 1}, "ground_state": {"method": "r²SCAN", "program": "dft", "energy_above_hull_meV_per_atom": 31, "magnetic_order": "none"}, "notes_on_the_results": {"notes": ["The conductivity would be 35% higher without four-phonon scattering, and 8% lower in the relaxation-time approximation.", "Our own correction for the longest sound waves, which phono3py's mesh samples poorly, gives 6% of the conductivity.", "A separate calculation of its harmonic spectrum, by frozen waves, found no imaginary mode at its own wavevectors.", "The remaining notes are on the crystal's structure and ground state.", "The crystal lies 31 meV per atom above another structure of this formula, a measured one (COD 9008672) in space group Fm-3m."]}, "run_times": {"this_property": ["Drawing of randomly displaced supercells: 1 s on 4 vCPUs (AMD EPYC).", "r²SCAN single point, 74 runs: from 5 s (20 atoms, 12 k-points) to 17 s (32 atoms, 12 k-points) on 4 vCPUs (AMD EPYC), summing to 13 min.", "r²SCAN single point, 6 runs: from 7 s (28 atoms, 18 k-points) to 12 s (30 atoms, 32 k-points) on 16 vCPUs (AMD EPYC), summing to 57 s.", "r²SCAN DFPT permittivity and Born charges with their ground state (2 atoms, 6×6×6 k-mesh, 6×6×6 k-mesh for the density and further k-points of its own for the field's response): 6 s on 4 vCPUs (Intel Xeon Platinum 8488C).", "phono3py and FourPhonon, phonon Boltzmann transport with three-phonon scattering and randomly sampled four-phonon processes, after a fit of force constants to given forces (2 atoms, 9,261 three-phonon q-points): 2.7 min on 16 vCPUs (AMD EPYC).", "Together these used 1.8 vCPU-hours."]}}